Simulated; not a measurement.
{"formula": "K2Cu2TiS4", "space_group": "P4_2/mcm", "property": "spin–orbit splittings at the band edges", "method": {"name": "r²SCAN with spin–orbit coupling", "program": "dft", "known_error": "In our tests on 11 semiconductors with no atom heavier than tellurium, r²SCAN's split-off energies were typically 5% under the measured ones (in Carrier and Wei, arXiv:cond-mat/0403409), while its gaps are usually too narrow, and its spin splittings have had only one test against measurement (Sakano et al., arXiv:1205.3005)."}, "notes": ["The bands, and so the gap, were made self-consistent with spin–orbit coupling, with no atom moved.", "The crystal has an inversion, which with time reversal keeps every level twofold, so no band's spins are split.", "The remaining notes are on the crystal's structure and ground state.", "r²SCAN puts Cu's and Ag's filled d levels too high, so such a compound's gap is typically 0.6 to 1.1 eV too narrow, and can close."], "structure": {"cell": {"a": 5.532, "c": 12.866}, "sites": [["K", "4i", 0.2589, 0.2589, 0], ["Cu", "4e", 0, 0.5, 0.25], ["Ti", "2b", 0, 0, 0.25], ["S", "8o", 0.2398, 0.2398, 0.3498]], "relaxed_in": "r²SCAN", "starting_structure": "a calculated one from the Materials Project"}, "values": {"r²SCAN_gap_without_the_coupling_eV": 1.83, "r²SCAN_gap_with_the_coupling_eV": 1.83, "valence_top_at": "M", "conduction_bottom_at": "Γ", "valence_spin_splitting_meV": 0, "valence_spin_splitting_coefficient_α_eV_Å": 0, "conduction_spin_splitting_meV": 0, "conduction_spin_splitting_coefficient_α_eV_Å": 0}, "measured": ["Measured: band gap 2.04 eV (optical absorption)."], "ground_state": {"method": "r²SCAN", "program": "dft", "energy_above_hull_meV_per_atom": 0, "magnetic_order": "none"}, "notes_on_the_results": {"notes": ["Without the coupling, neither edge is a threefold level that lies clear of the other bands, so no split-off energy is given."]}, "run_times": {"this_property": ["r²SCAN+SOC single point with band energies (18 atoms, 32 k-points, with a search for the band edges over many further k-points): 10 s on 16 vCPUs (AMD EPYC)."]}}